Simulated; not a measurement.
{"formula": "NaI", "space_group": "Fm-3m", "property": "sound speeds, the Debye temperature, and rough estimates of the thermal conductivity", "method": {"name": "Christoffel's equation for sound, starting from the crystal as relaxed in PBEsol", "program": "dft", "run_in": "PBEsol", "by_quantity": ["Debye temperature, longitudinal speed of sound, transverse speed of sound: PBEsol, from the elastic constants"], "in_general": "The elastic constants, from strained cells in the ground state's own method, give the speeds and the Debye temperature. Cahill's model gives the conductivity of a glass, and Slack's formula a rough one for the crystal, with no scattering calculated and the anharmonicity guessed from Poisson's ratio. In our test on 51 measured crystals, with r²SCAN's elastic constants, Slack's was typically off by a factor of 2.6, either way. The ground state's own program gives the stresses. Our own scripts fit the elastic constants to them, and apply the published formulas."}, "values": {"longitudinal_sound_speed_of_a_polycrystal_in_km/s": 2.78, "shear_sound_speed_of_a_polycrystal_in_km/s": 1.56, "Debye_mean_of_the_sound_speeds_in_km/s": 1.71, "highest_sound_speed_in_any_direction_in_km/s": 3.08, "lowest_sound_speed_in_any_direction_in_km/s": 1.34, "acoustic_impedance_of_a_polycrystal_in_MRayl": 10.5, "Debye_temperature_from_the_elastic_constants_in_K": 159, "least_lattice_thermal_conductivity_at_300_K_by_Cahill's_model_in_W/(m_K)": 0.31, "lattice_thermal_conductivity_at_300_K_by_Slack's_formula_in_W/(m_K)": 2.5}, "structure": {"cell": {"a": 6.405}, "sites": [["Na", "4a", 0, 0, 0], ["I", "4b", 0.5, 0.5, 0.5]], "relaxed_in": "PBEsol", "starting_structure": "a measured one from the Crystallography Open Database"}, "notes_on_the_results": {"notes": ["Sound, from the elastic constants by the DFT code's PBEsol: in a polycrystal 2.78 km/s lengthwise and 1.56 in shear, from a bulk modulus of 17.0 GPa, a shear modulus of 9.2 GPa and a density of 3.79 g/cm³. Its acoustic impedance is 10.5 MRayl.", "The three waves' speeds in km/s are 3.08, 1.34 and 1.34 along a. Over all directions they range from 1.34 to 3.08.", "Debye temperature: 159 K, from a mean speed of 1.71 km/s, which is over the single crystal's directions and weights the slowest waves most.", "Cahill's model gives 0.31 W/(m K) at 300 K for the conductivity that its lattice would have as a glass, which is roughly the least that it could have.", "Slack's formula gives 2.5 W/(m K) at 300 K, for 2 atoms in the primitive cell and a Grüneisen parameter of 1.61, which is only guessed from Poisson's ratio, 0.27. No scattering of phonons was calculated."]}, "run_times": {"this_calculation": ["PBEsol relaxation in a fixed cell for the elastic constants, 2 runs (2 atoms, 7×7×7 k-mesh, 1 step): 2 to 4 s each on 4 vCPUs (Intel Xeon)."]}}